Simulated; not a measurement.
{"formula": "MgCoCu", "space_group": "Imma", "property": "altermagnetism and spin splitting", "method": {"name": "r²SCAN", "program": "dft", "known_error": "Its classing of a given order agreed with a second analysis for all 137 antiferromagnets in our tests, so it is as sure as the calculated order and structure."}, "notes": ["The remaining notes are on the crystal's structure and ground state.", "r²SCAN puts the magnetic metals Cr, Fe and Co too low in energy beside many of their compounds, so one that has been made can seem unstable, most of all where that element is among its competing phases.", "r²SCAN can give a metal moments that are too large, or that the real one lacks, and can choose the wrong order."], "values": {"is_altermagnet": false, "largest_spin_moment_within_a_sphere_μB": 1.67, "best_other_order_less_best_altermagnet_meV_per_magnetic_atom": -247}, "structure": {"cell": {"a": 4.775, "b": 5.009, "c": 6.898}, "sites": [["Mg", "4e", 0, 0.25, 0.6202], ["Co", "4c", 0.25, 0.25, 0.25], ["Cu", "4a", 0, 0, 0]], "relaxed_in": "r²SCAN", "starting_structure": "a calculated one from the Alexandria database"}, "ground_state": {"method": "r²SCAN", "program": "dft", "energy_above_hull_meV_per_atom": 101, "magnetic_order": "antiferromagnetic"}, "notes_on_the_results": {"notes": ["In the calculated order, spins are parallel out to 2.39 Å, and opposed in all of the Co–Co pairs at 4.26 Å and in none at 4.78 Å. The real crystal's pattern can be another.", "It isn't an altermagnet, since a translation takes one spin's atoms to the other's, which makes the two spins' bands the same at every k-point. Of the orders that were searched, the best altermagnet lies 247 meV per Co higher. That compares the best order of each sort on the structure and k-points of the search's rougher runs, and so leaves out what each gains by relaxing."]}}